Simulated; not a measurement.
{"formula": "CaCuAuGa2", "space_group": "I-4m2", "property": "Bader charges", "method": {"name": "r²SCAN, with Bader's analysis of the density", "program": "our DFT code", "known_error": "In our tests on over 100 crystals, our DFT code's and VASP's mean charges of an element differed by 0.01 e in the median, and by about 0.3 e at most, in perchlorates, where our DFT code's match a calculation with all the electrons."}, "notes": ["A Bader charge is not an oxidation state: in a salt it's usually smaller, and in an alloy it also counts how the atoms share the space.", "Our own script averages the atoms' charges, and gives any maximum of the density on a bond between two like atoms of a non-metal or metalloid to those atoms.", "Electrons between the atoms, as in an electride, count as an atom's unless the density has a maximum there.", "The values leave out spin–orbit coupling."], "values": {"mean_charges_e": {"Ca": 1.44, "Cu": -0.25, "Au": -1.07, "Ga": -0.06}, "mean_basin_volumes_Å3": {"Ca": 14.3, "Cu": 17.0, "Au": 25.6, "Ga": 19.0}}, "structure": {"cell": {"a": 4.284, "c": 10.34}, "sites": [["Ca", "2a", 0, 0, 0], ["Cu", "2c", 0, 0.5, 0.25], ["Au", "2d", 0, 0.5, 0.75], ["Ga", "4e", 0, 0, 0.3786]], "relaxed_in": "r²SCAN", "starting_structure": "a calculated one from the Alexandria database"}, "ground_state": {"method": "r²SCAN", "program": "our DFT code", "energy_above_hull_meV_per_atom": 77, "magnetic_order": "none"}, "run_times": {"this_property": ["Our DFT code, r²SCAN single point with Bader charges (5 atoms, 972 k-points): 15 s on 4 vCPUs (AMD EPYC)."]}}